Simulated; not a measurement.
{"formula": "CaPdSn2", "space_group": "Cmcm", "property": "surface energy and work function", "of": {"face": "(1 0 0)", "termination": "CaPdSn2, with CaPdSn2 at 2.22 Å beneath it as cut"}, "method": {"name": "r²SCAN on a slab", "program": "dft", "known_error": "In our r²SCAN tests, work functions were 0.2 eV too low on average and up to 0.7 (37 faces of 16 crystals), and five elements' mean surface energies within 21% of measurement; compounds' are untested."}, "notes": ["The surface stress is rough: in our test on one face of a metal, it went from 0.8 to 1.9 N/m with the mesh and the thickness.", "The cut breaks 19.1 Ca–Sn (3.23 to 3.59 Å), 9.6 Pd–Sn (2.78 Å), 4.8 Ca–Pd (3.39 Å) and 4.8 Sn–Sn (3.36 Å) bonds per nm², for the two new faces together.", "The slab is bare and stoichiometric. A learned potential (PET-OMat) chose its cut and starting positions, from which r²SCAN relaxed it. A reconstruction may have been missed, and no other thickness was tried.", "The values leave out spin–orbit coupling."], "values": {"surface_energy_J_per_m2": 0.86, "work_function_eV": 3.91, "tensile_surface_stress_averaged_over_directions_N_per_m": 1.7, "outer_atoms_move_out_from_slab_middle_A": {"Ca": -0.04, "Pd": -0.21, "Sn": 0.16}}, "structure": {"cell": {"a": 4.441, "b": 11.258, "c": 7.439}, "sites": [["Ca", "4c", 0, 0.0693, 0.25], ["Pd", "4c", 0, 0.797, 0.25], ["Sn", "8f", 0, 0.3582, 0.0453]], "relaxed_in": "r²SCAN", "starting_structure": "a calculated one from the Materials Project", "slab": {"atoms": 40, "thickness_A": 11.1, "surface_cell": {"a": 7.44, "b": 11.26, "gamma": 90.0}}}, "ground_state": {"method": "r²SCAN", "program": "dft", "energy_above_hull_meV_per_atom": 0, "magnetic_order": "none"}, "run_times": {"this_property": ["The learned potential PET-OMat, first guess at the structure, which DFT may not use (8 atoms): 12 s on 4 vCPUs (AMD EPYC).", "The learned potential PET-OMat, screening and relaxations of candidate slabs, 3 runs (at most 112 atoms): from 32 s (1 face) to 2.6 min (14 faces) on 16 vCPUs (AMD EPYC), summing to 3.8 min.", "r²SCAN relaxation in a fixed cell, 3 runs (cell with vacuum): from 23 s (16 atoms, 81 k-points, 4 steps) to 66 s (40 atoms, 20 k-points, 6 steps) on 16 vCPUs (AMD EPYC), summing to 2.1 min.", "r²SCAN single point, 6 runs: from 17 s (8 atoms, 1,521 k-points) to 42 s (40 atoms, 40 k-points, cell with vacuum) on 16 vCPUs (AMD EPYC), summing to 2.7 min.", "Together these used 2.3 vCPU-hours.", "These runs were for 3 cuts of its faces together."]}}